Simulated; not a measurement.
{"formula": "EuNiIn4", "space_group": "Cmcm", "property": "relaxed structure and formation energy", "method": {"name": "r²SCAN", "program": "dft", "known_error": "On alloys and other crystals with few anions or none in our tests, it missed measured formation enthalpies by 0.05 eV per atom and volumes by 1.5% on average. Its competing phases and elements may have used one too. Put on one zero, their energies agreed within 0.13 meV per atom in nine of ten, but about one magnetic run in fifty ended in another state."}, "notes": ["A learned potential took the relaxation's first steps, and DFT finished it. No distortion of lower symmetry was looked for, except any that an order of spins or orbitals brings, so the crystal may be unstable against one.", "The hull is built from a list of measured and predicted phases of these elements, in the same method. Most of those were relaxed by a learned potential and then loosely by DFT, which in a few left the potential's cell as it was.", "In our tests the cohesive energies of 22 transition metals missed by 0.4 eV per atom on average, and a compound carries its elements' errors in proportion.", "The states at the Fermi level are averaged over about 0.1 eV.", "A label such as In1 counts that element's sites, in the structure's order.", "Our list of phases has no other structure of this formula, so none was compared.", "r²SCAN puts Eu's filled 4f levels too high, which narrows the gap of a compound of divalent Eu or closes it, and its volume can be 5% too small.", "r²SCAN can choose the wrong magnetic order in a metal."], "structure": {"cell": {"a": 4.48, "b": 16.996, "c": 7.152}, "sites": [["Eu", "4c", 0, 0.3802, 0.25], ["Ni", "4c", 0, 0.7238, 0.25], ["In", "4a", 0, 0, 0], ["In", "4c", 0, 0.5748, 0.25], ["In", "8f", 0, 0.1893, 0.0466]], "relaxed_in": "r²SCAN", "before_relaxation": {"source": "a calculated one from the Materials Project", "space_group": "Cmcm", "cell": {"a": 4.539, "b": 17.041, "c": 7.26}, "sites": [["Eu", "4c", 0, 0.3781, 0.25], ["Ni", "4c", 0, 0.7231, 0.25], ["In", "4a", 0, 0, 0], ["In", "4c", 0, 0.5728, 0.25], ["In", "8f", 0, 0.1903, 0.0487]]}}, "values": {"formation_energy_eV_per_atom": -0.434, "energy_above_hull_meV_per_atom": 0, "cohesive_energy_eV_per_atom": 3.17, "band_gap_eV": 0.0, "states_at_fermi_level_per_eV_per_atom": 0.39, "unenhanced_sommerfeld_coefficient_mJ_per_K2_per_mol_of_atoms": 0.92, "density_g_per_cm3": 8.17, "volume_Å3_per_atom": 22.69, "magnetic_order": "antiferromagnetic", "kind_of_order_is_decided_in_this_method": true, "net_moment_μB_per_formula_unit": 0.0, "dimensions_of_bonding": 3, "is_polar": false, "nearest_neighbours_Å": {"Ni–In": 2.53, "In–In": 2.91, "Eu–In": 3.3}, "neighbours": {"Eu": "13 In at 3.30 to 3.66 Å and 2 Ni at 3.48 Å", "Ni": "7 In (1 at 2.53, 2 at 2.58 and 4 at 2.73 Å) and 2 Eu at 3.48 Å", "In1": "8 In (4 at 3.14, 2 at 3.24 and 2 at 3.58 Å) and 4 Eu at 3.52 Å [cuboctahedron]", "In2": "1 Ni at 2.53 Å, 8 In (4 at 3.14 and 4 at 3.31 Å) and 3 Eu (1 at 3.31 and 2 at 3.66 Å) [cuboctahedron]", "In3": "3 Ni (1 at 2.58 and 2 at 2.73 Å), 6 In at 2.91 to 3.31 Å and 3 Eu (2 at 3.30 and 1 at 3.55 Å)"}, "lowest_mixture_of_other_formulas": [{"formula": "EuNiIn5", "space_group": "P4/mmm", "share_of_atoms": 0.389, "formation_energy_eV_per_atom": -0.381, "structure_is_from": "OQMD"}, {"formula": "EuIn2", "space_group": "P6_3/mmc", "share_of_atoms": 0.333, "formation_energy_eV_per_atom": -0.647, "structure_is_from": "the Materials Project"}, {"formula": "Ni2In3", "space_group": "P-3m1", "share_of_atoms": 0.278, "formation_energy_eV_per_atom": -0.223, "structure_is_from": "the Materials Project"}], "energy_above_that_mixture_meV_per_atom": -8}, "measured": ["The measured magnetic order of its Eu atoms is antiferromagnetic, at low temperature (quoted by Carnicom et al., arXiv:1705.04634, 2017).", "The measured Néel temperature of its Eu atoms is 16 K (quoted by Carnicom et al., arXiv:1705.04634, 2017).", "A real order can be non-collinear, or repeat over a longer distance than any of the few arrangements that are calculated."], "notes_on_the_results": {"notes": ["The formation energy is relative to distorted bcc Eu (antiferromagnetic in r²SCAN), ferromagnetic fcc Ni and tetragonal In.", "The relaxed crystal is itself among the listed phases, one from the Materials Project, and the Materials Project or the COD lists a sample in its space group."]}, "run_times": {"relaxation_and_ground_state": ["r²SCAN single point (12 atoms, 40 k-points, spin-polarised): 23 s on 4 vCPUs (AMD EPYC).", "r²SCAN single point, 13 runs (spin-polarised): from 12 s (12 atoms, 200 k-points, light settings) to 85 s (24 atoms, 192 k-points) on 16 vCPUs (AMD EPYC), summing to 6.8 min.", "r²SCAN relaxation (12 atoms, 160 k-points, spin-polarised, 5 steps): 30 s on 16 vCPUs (AMD EPYC).", "r²SCAN single point with band energies (24 atoms, 192 k-points, bands at 230 k-points, spin-polarised): 4.0 min on 16 vCPUs (AMD EPYC).", "Together these used 3.0 vCPU-hours."]}}